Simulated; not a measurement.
{"material": "amorphous Zn₆₂In₂₀Ga₁₃Sn₅ oxide", "family": "amorphous oxide semiconductors", "design": {"base": "Zn", "second": "In", "second_percent": 20, "third": "Ga", "third_percent": 13, "fourth": "Sn", "fourth_percent": 5}, "nominal_atomic_percent": {"Ga": 5.87, "In": 9.03, "O": 54.85, "Sn": 2.26, "Zn": 27.99}, "method": "One cell of this glass, which learned potentials quenched from the melt and DFT then relaxed. One cell's values scatter about the glass's. Springs kept the hot anions from pairing. So fast a quench leaves more disorder than a real glass has, and the composition may really crystallise or unmix. VASP then calculated the cells in r²SCAN+rVV10 at one k-point, without spin. A cell counts as relaxed if no force is over 0.15 eV/Å. A learned potential proposes how the ions follow a strain or a field, and directions in which it slides are pinned. That can leave one cell's modulus a fifth too high. The moduli are Voigt's averages, an upper bound. Neighbours are counted within 1.32 times the cation's usual distance to its three nearest anions, and their means are over the cations. The mean bond length averages each kind of bond's median. The formation energy is from the elements' crystals and molecules, whose runs had their own cutoff and k-meshes, with no correction. The electrons' responses are plain r²SCAN's. ε∞ is from our DFT code, by perturbation theory on a 3×3×3 mesh, with the cells as VASP had relaxed them. The ions' part of κ is VASP's, with Born charges from a finite field at one k-point. The spectrum is VASP's, of independent electrons on a 3×3×3 mesh, with the empty bands raised by HSE06's shift. Tauc's line is fitted where α is 30,000 to 200,000 per cm, and no gap is given where it ends well below the cells' lowest transitions. The index is at 633 nm, from our DFT code's ε∞, with that spectrum's dispersion.", "check_against_measurements": {"summary": "Against measurements on dense films and bulk glasses of oxides and oxynitrides, this method's mean error, and its root-mean-square error in a change, were: density 1% low and 5% (45 cases); Young's modulus 18% low and 21% (29 cases); index 1% high and 3% (34 cases); dielectric constant κ 3% low and 37% (76 cases); Tauc gap 13% low and 23% (31 cases, and 1 with no value). Over amorphous materials of all sorts, they were 1% high and 2% for 50 bond lengths, and 1% high and 13% for 53 coordination numbers. No formation energy or thermal conductivity was compared. Those cases had ε∞ from VASP's finite field at one k-point, so the index and κ with our DFT code's ε∞ haven't been compared with measurements.", "properties": {"density": {"bar": "met", "least_change_taken_as_resolved": "12%"}, "Young's modulus": {"bar": "missed, with an error in a change of 21% (23% among films), against a bar of 11% and 64% for predicting no change", "least_change_taken_as_resolved": "26%"}, "refractive index": {"bar": "missed, with an error in a change of 4.1% among films, against a bar of 3.5% and 19% for predicting no change", "least_change_taken_as_resolved": "7%"}, "dielectric constant κ": {"bar": "missed, with an error in a change of 37% (45% among films), against a bar of 15% and 90% for predicting no change", "least_change_taken_as_resolved": "57%"}, "mean bond length": {"bar": "missed, with an error in a change of 2.7% among films, against a bar of 2% and 22% for predicting no change", "least_change_taken_as_resolved": "4%"}, "mean coordination number": {"bar": "missed, with an error in a change of 13% (15% among films), against a bar of 10% and 69% for predicting no change", "least_change_taken_as_resolved": "17%"}}}, "atoms_in_the_cell": {"Ga": 6, "In": 10, "O": 57, "Sn": 2, "Zn": 29}, "density_g_per_cm3": 5.921, "youngs_modulus_gpa": 95.662, "mean_coordination": 4.596, "mean_bond_length_angstrom": 2.025, "formation_energy_ev_per_atom": -1.68, "static_dielectric_constant": 14.396, "refractive_index": 2.13, "bulk_modulus_gpa": 91.776, "shear_modulus_gpa": 36.064, "electronic_dielectric_constant": 4.248, "hse06_gap_between_levels_at_gamma_ev": 1.98, "failures": [], "structure_from_the_learned_potential": {"cubic_cell_side_angstrom": 10.937, "positions_angstrom": {"Ga": [[6.536, 1.488, 2.678], [2.563, 10.818, 2.508], [4.689, 2.964, 4.583], [3.354, 8.325, 9.721], [10.732, 5.985, 9.877], [0.839, 1.955, 4.038]], "In": [[8.456, 6.76, 1.521], [7.37, 3.357, 6.482], [5.08, 3.25, 9.384], [2.76, 3.075, 1.583], [10.389, 2.494, 9.206], [8.027, 4.844, 9.376], [10.762, 0.569, 0.931], [0.468, 10.169, 9.002], [4.714, 5.612, 7.191], [8.121, 9.025, 9.805]], "O": [[6.619, 7.719, 9.011], [7.298, 6.187, 3.294], [0.806, 10.275, 2.213], [5.542, 7.149, 6.034], [8.834, 3.448, 4.948], [0.937, 1.048, 10.147], [4.124, 6.823, 3.427], [3.533, 7.599, 8.012], [8.37, 6.933, 5.963], [5.144, 10.484, 6.733], [1.49, 6.207, 9.375], [3.253, 9.391, 5.183], [3.832, 2.381, 6.166], [9.976, 4.322, 10.218], [10.686, 0.707, 4.889], [3.629, 4.489, 8.57], [1.069, 5.185, 3.665], [3.226, 1.072, 1.267], [6.401, 4.516, 7.997], [10.334, 6.908, 0.48], [5.314, 1.243, 4.145], [7.068, 5.731, 0.186], [6.682, 3.299, 2.602], [7.268, 8.475, 0.766], [3.589, 3.731, 3.382], [2.881, 5.463, 6.113], [4.303, 3.955, 0.334], [0.047, 8.295, 5.108], [4.303, 1.376, 9.149], [1.842, 9.182, 10.256], [1.276, 2.749, 8.13], [10.169, 0.699, 8.02], [5.756, 4.291, 5.334], [6.357, 0.474, 1.156], [1.966, 0.052, 7.035], [10.011, 9.757, 10.621], [3.901, 7.023, 0.057], [1.307, 7.652, 2.201], [2.443, 0.896, 4.078], [0.603, 2.272, 2.237], [9.318, 6.624, 8.811], [4.686, 9.571, 10.028], [7.573, 1.212, 6.193], [0.877, 3.051, 5.534], [7.989, 0.531, 3.292], [8.646, 9.12, 7.631], [6.479, 9.221, 4.087], [1.503, 4.493, 0.733], [7.312, 0.041, 9.257], [9.517, 4.967, 2.162], [9.388, 1.906, 0.233], [3.827, 9.509, 2.196], [0.643, 8.512, 7.681], [6.948, 3.113, 10.292], [9.079, 3.58, 7.763], [0.094, 5.914, 6.603], [9.044, 8.441, 2.851]], "Sn": [[9.901, 7.582, 7.06], [3.522, 0.445, 5.783]], "Zn": [[4.398, 8.629, 6.649], [5.424, 10.776, 8.708], [2.466, 1.587, 9.124], [1.853, 6.534, 7.533], [6.16, 4.181, 0.992], [5.854, 7.326, 10.759], [8.379, 0.146, 7.591], [3.195, 7.589, 1.816], [2.38, 3.679, 6.832], [10.888, 8.839, 3.226], [1.391, 9.348, 6.009], [8.163, 4.389, 3.404], [7.915, 7.793, 4.321], [7.545, 1.324, 10.733], [7.06, 7.614, 7.217], [10.287, 4.133, 6.184], [6.531, 10.849, 5.151], [0.481, 1.374, 6.653], [4.591, 10.732, 0.607], [0.544, 8.487, 0.561], [2.898, 5.252, 10.377], [10.334, 3.567, 1.149], [5.685, 6.013, 4.272], [4.627, 8.707, 3.823], [0.515, 6.491, 4.759], [8.958, 1.43, 4.688], [0.55, 5.812, 1.92], [2.905, 5.425, 4.107], [7.532, 9.738, 2.314]]}}, "structure_relaxed_by_dft": {"cubic_cell_side_angstrom": 10.895, "positions_angstrom": {"Ga": [[6.507, 1.474, 2.669], [2.559, 10.76, 2.491], [4.687, 2.958, 4.547], [3.318, 8.26, 9.687], [10.707, 5.992, 9.854], [0.842, 1.941, 4.027]], "In": [[8.416, 6.744, 1.516], [7.341, 3.355, 6.455], [5.064, 3.231, 9.344], [2.733, 3.054, 1.561], [10.341, 2.507, 9.175], [7.982, 4.869, 9.336], [10.697, 0.569, 0.934], [0.489, 10.146, 8.972], [4.703, 5.619, 7.176], [8.119, 8.942, 9.744]], "O": [[6.619, 7.627, 8.964], [7.261, 6.167, 3.264], [0.797, 10.214, 2.184], [5.521, 7.142, 5.985], [8.811, 3.427, 4.931], [0.931, 1.061, 10.129], [4.096, 6.783, 3.414], [3.539, 7.546, 7.974], [8.352, 6.853, 5.927], [5.136, 10.436, 6.706], [1.511, 6.249, 9.36], [3.222, 9.365, 5.158], [3.829, 2.386, 6.146], [9.927, 4.335, 10.173], [10.667, 0.653, 4.881], [3.606, 4.466, 8.533], [1.033, 5.11, 3.659], [3.216, 1.062, 1.248], [6.364, 4.507, 7.966], [10.289, 6.918, 0.495], [5.287, 1.211, 4.137], [7.037, 5.716, 0.19], [6.62, 3.291, 2.627], [7.244, 8.451, 0.744], [3.561, 3.707, 3.355], [2.887, 5.45, 6.082], [4.282, 3.92, 0.334], [0.022, 8.262, 5.105], [4.301, 1.352, 9.119], [1.842, 9.165, 10.243], [1.271, 2.77, 8.131], [10.134, 0.704, 7.999], [5.741, 4.285, 5.316], [6.329, 0.454, 1.148], [1.979, 0.07, 7.043], [9.968, 9.73, 10.57], [3.884, 6.965, 0.064], [1.302, 7.608, 2.249], [2.445, 0.893, 4.058], [0.581, 2.252, 2.224], [9.293, 6.658, 8.79], [4.685, 9.484, 9.984], [7.536, 1.218, 6.168], [0.883, 3.027, 5.527], [7.998, 0.543, 3.247], [8.585, 9.087, 7.54], [6.465, 9.19, 4.061], [1.475, 4.472, 0.72], [7.295, 0.004, 9.225], [9.471, 4.955, 2.15], [9.335, 1.909, 0.229], [3.823, 9.452, 2.174], [0.645, 8.495, 7.655], [6.929, 3.107, 10.248], [9.036, 3.583, 7.737], [0.106, 5.893, 6.585], [9.005, 8.415, 2.84]], "Sn": [[9.868, 7.564, 7.01], [3.526, 0.456, 5.762]], "Zn": [[4.366, 8.601, 6.615], [5.414, 10.706, 8.673], [2.464, 1.586, 9.109], [1.841, 6.512, 7.493], [6.138, 4.169, 0.995], [5.817, 7.322, 10.716], [8.347, 0.16, 7.561], [3.178, 7.536, 1.81], [2.389, 3.674, 6.828], [10.831, 8.83, 3.24], [1.373, 9.342, 5.983], [8.13, 4.377, 3.404], [7.885, 7.763, 4.313], [7.507, 1.308, 10.676], [7.031, 7.618, 7.151], [10.259, 4.119, 6.165], [6.518, 10.787, 5.15], [0.488, 1.382, 6.646], [4.572, 10.675, 0.58], [0.552, 8.481, 0.605], [2.887, 5.214, 10.335], [10.266, 3.548, 1.142], [5.657, 5.983, 4.244], [4.615, 8.664, 3.812], [0.497, 6.462, 4.718], [8.945, 1.411, 4.674], [0.537, 5.786, 1.917], [2.869, 5.389, 4.089], [7.507, 9.715, 2.275]]}}, "run_times": ["r²SCAN response to a field in our DFT code, 4 runs (95 to 104 atoms): 27 to 31 s each on one H100."]}